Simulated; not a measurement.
{"formula": "Tl2UF6", "space_group": "Immm", "property": "refractive index and optical absorption", "method": {"name": "r²SCAN+U by independent particles, moved to HSE06's gap, without excitons, local fields, phonons or spin–orbit coupling", "program": "dft", "known_error": "We have no test on magnets, and in our tests on 54 other crystals with direct gaps over 1.2 eV, it missed the refractive index measured below the gap by 3% on average."}, "notes": ["In a magnet one shift for all transitions is crude, and those within an ion's own shell, which colour many such crystals, are missing. With Tl and uranium, spin–orbit coupling could lower the edge by anything from almost nothing to about 1.2 eV, and no value from this spectrum is corrected for that. If p, d or f levels of Tl and uranium form a band edge, spin–orbit coupling mixes them, which can brighten a weak or forbidden transition, though not one that parity forbids, and can shrink the spread between polarisations. r²SCAN+U misplaces the f levels of uranium, so the transitions from or to them are unreliable.", "Spin–orbit coupling, which is left out, splits a partly filled f shell, and may change the gap and this spectrum markedly.", "The onsets share the error of HSE06's gap. We have no test on such magnets, and in our tests on four magnetic dioxides of actinides HSE06 missed the measured gap by 0.3 eV on average.", "The remaining notes are on the crystal's structure and ground state.", "The ground state's moments on uranium are the spins alone, without the orbital moments that spin–orbit coupling brings. The real moments on uranium, and their order, may be quite different, or they may vanish.", "In our tests on UO₂, CeO₂ and CeF₃, the gap in r²SCAN+U was about 1 to 3 eV too narrow (against the measured gaps in Chen and Kaltsoyannis, J. Phys. Chem. C 126, 11426, 2022; Lukens et al., Chemical Science, 2023; and Itoh et al., Journal of Luminescence, 2009).", "With spin–orbit coupling a gap in r²SCAN+U is usually too narrow, so it needn't be nearer the real one than the gap without.", "r²SCAN+U can choose the wrong magnetic order, or give one to a crystal that really has none."], "caution": "The crystal's structure or ground state is in some doubt; see the notes after the results.", "values": {"refractive_index_at_long_wavelengths": 1.7, "electronic_permittivity": 2.88, "refractive_index_at_589_nm": 1.72, "refractive_index_at_589_nm_by_polarisation": {"along a": 1.71, "along b": 1.72, "along c": 1.73}, "birefringence_at_long_wavelengths": 0.015, "birefringence_at_589_nm": 0.015, "abbe_number": 43, "onset_of_direct_absorption_at_1_per_μm_eV": 4.66, "onset_above_band_gap_eV": 1.26, "onset_of_direct_absorption_at_10_per_μm_eV": 6.66, "direct_absorption_at_589_nm_per_μm": 0, "efficiency_of_an_ideal_solar_cell_0.5_μm_thick_by_direct_absorption_percent": 0.2}, "structure": {"cell": {"a": 4.147, "b": 6.436, "c": 12.829}, "sites": [["Tl", "4i", 0, 0, 0.3336], ["U", "2a", 0, 0, 0], ["F", "4h", 0, 0.309, 0.5], ["F", "8l", 0, 0.2164, 0.1341]], "relaxed_in": "r²SCAN+U (U = 1 eV on uranium)", "starting_structure": "a calculated one, made by putting other elements into a structure from the Materials Project or the Crystallography Open Database and relaxing it with the learned potential PET-OMat"}, "ground_state": {"method": "r²SCAN+U", "program": "dft", "energy_above_hull_meV_per_atom": 6, "magnetic_order": "ferromagnetic", "kind_of_order_is_decided_in_this_method": false}, "notes_on_the_results": {"notes": ["Every transition is moved up by 1.52 eV, which makes the least direct gap 3.42 eV, as in HSE06. The band gap in HSE06 is 3.40 eV, and without phonons nothing is absorbed between the two.", "The transition across r²SCAN+U's least direct gap, at Γ, is forbidden or nearly so: its Kane energy 2|p|²/m is under 0.01 eV. No transition at that point up to 3.0 eV higher has a mean Kane energy of 1 eV.", "Direct absorption that is under 1 per μm, but can still matter in a thick piece, begins at the least direct gap of 3.42 eV.", "Some polarisation reaches 1 per μm at 4.65 eV, and each has done so by 5.31 eV. But they don't all reach it at once until 5.67 eV. By axis, it is first reached at 4.65 eV along a, 5.31 eV along b and 5.25 eV along c.", "Up to 10 eV, the mean ε₂, smoothed by 0.1 eV, has peaks of 0.47 at 5.8 eV, 3.8 at 7.6 eV and 3.9 at 9.4 eV.", "The remaining notes are on the crystal's structure and ground state.", "The magnetic order is undecided, since the lowest states are too close to rank with confidence."]}, "run_times": {"this_property": ["HSE06 single point with band energies, 2 runs (9 atoms, 48 k-points, bands at 3 k-points, spin-polarised): 87 s each on 16 vCPUs (AMD EPYC).", "PBEsol+U single point, 2 runs (9 atoms, 16 k-points, spin-polarised): 4 to 6 s each on 4 vCPUs (AMD EPYC).", "PBEsol+U search for the lowest filling of the orbitals (9 atoms, 16 k-points, spin-polarised, light settings): 15 s on 4 vCPUs (AMD EPYC).", "r²SCAN+U single point with independent-particle optics, 2 runs (9 atoms, 240 k-points, spin-polarised): 42 s (1 k-point for the optics, 27 empty bands) and 15 min (46 empty bands, k·p interpolation between the k-points) on 4 vCPUs (AMD EPYC).", "Together these used 1.9 vCPU-hours."]}}